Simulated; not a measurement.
{"formula": "CsAuPuS3", "space_group": "Cmcm", "property": "effective masses", "method": {"name": "r²SCAN+rVV10 without spin–orbit coupling or phonons, as the bare bands' conductivity masses, averaged over each edge's carriers at 300 K", "program": "The DFT code and BoltzTraP2 26.3.1", "known_error": "We have no test on magnets or on bands as narrow as its electrons', whose masses depend strongly on the functional, and whose real carriers often hop as small polarons."}, "notes": ["A carrier's mass is the harmonic mean over directions.", "The distance to the next band is the least at one k-point, among the states within 0.1 eV of the edge.", "A density-of-states mass is that of one band with both spins which would hold as many carriers.", "The moments are held in their order, which a real crystal may have lost at 300 K. Another order, even of nearly the same energy, can halve or double a heavy mass.", "Values are capped at 50 mₑ. A heavier mass is only rough, and the interpolation's noise can make it far too light.", "In reality an actinide's 5f bands are much changed by spin–orbit coupling and by correlation, which are left out, so the figures for any edge that is made of them are only a rough guide.", "Coordinates of k are in the reciprocal axes of the conventional cell.", "The remaining notes are on the crystal's structure and ground state.", "A partly filled 5f shell has several states in r²SCAN, and a calculation can end in one that is up to 0.1 eV per atom above the lowest, with another gap and another ranking of the magnetic orders.", "r²SCAN puts the filled 5f levels of plutonium too high and the empty ones too low, so the real gap may be much wider than r²SCAN's.", "The ground state leaves out spin–orbit coupling, which may narrow its gap.", "r²SCAN+rVV10 can choose the wrong magnetic order, or give one to a crystal that really has none."], "caution": "Some of these results are doubtful; see the notes after them.", "values": {"electron_mass_mₑ": 6.4, "electron_masses_by_direction_mₑ": {"along a": 2.7, "along c": 11, "along b": "over 50"}, "electron_density_of_states_mass_mₑ": 5.9, "effective_density_of_conduction_states_at_300_K_per_cm3": 3.6e+20, "conduction_bottom_at": "zone-boundary point k = (0.5, 0.5, 0)", "distance_to_the_next_conduction_band_of_its_spin_eV": 0.0, "distance_to_the_conduction_bottom_of_the_other_spin_eV": 1.34, "hole_mass_mₑ": 1.7, "hole_masses_by_direction_mₑ": {"along c": 0.72, "along a": 3.0, "along b": "over 50"}, "hole_density_of_states_mass_mₑ": 2.0, "effective_density_of_valence_states_at_300_K_per_cm3": 7e+19, "valence_top_at": "Γ", "distance_to_the_next_valence_band_of_its_spin_eV": 0.29, "distance_to_the_valence_top_of_the_other_spin_eV": 0.45}, "structure": {"cell": {"a": 4.096, "b": 15.205, "c": 10.367}, "sites": [["Cs", "4c", 0, 0.2605, 0.25], ["Au", "4c", 0, 0.5553, 0.25], ["Pu", "4a", 0, 0, 0], ["S", "4c", 0, 0.9469, 0.25], ["S", "8f", 0, 0.3839, 0.5367]], "relaxed_in": "r²SCAN+rVV10", "starting_structure": "a calculated one from the Alexandria database"}, "ground_state": {"method": "r²SCAN+rVV10", "program": "dft", "energy_above_hull_meV_per_atom": 0, "magnetic_order": "ferromagnetic", "kind_of_order_is_decided_in_this_method": false}, "notes_on_the_results": {"notes": ["Electrons, whose edge lies at the zone-boundary point k = (0.5, 0.5, 0): 2.68 mₑ along a, 11.3 along c and 220 along b, with a harmonic mean of 6.44. Their density-of-states mass, that of one band with both spins which would hold as many carriers as all their valleys do, is 5.92 mₑ. At the edge's own wavevector, the next band of its spin lies 0.07 eV higher. Among the states within 0.1 eV of the edge, that vertical distance falls to zero. The other spin's edge lies about 1.34 eV higher.", "Holes, whose edge lies at Γ: 0.72 mₑ along c, 3.05 along a and 50 along b, with a harmonic mean of 1.74. Their density-of-states mass, that of one band with both spins which would hold as many carriers as all their valleys do, is 1.99 mₑ. At the edge's own wavevector, the next band of its spin lies 0.38 eV lower. Among the states within 0.1 eV of the edge, that vertical distance falls to about 0.29 eV. The other spin's edge lies about 0.45 eV lower.", "HSE06 puts the conduction bottom near k = (0.33, 0, 0), so the electrons' masses may differ from these.", "HSE06 puts the valence top at zone-boundary point k = (0, 1, 0), so the holes' masses may differ from these.", "The gap of these bands, 0.25 eV, is well under HSE06's, 1.22, so their edges may be other states than the real ones, or have other shapes.", "The remaining notes are on the crystal's structure and ground state.", "The ground state's moments on plutonium are the spins alone, without the orbital moments that spin–orbit coupling brings. The real moments on plutonium, and their order, may be quite different, or they may vanish.", "The magnetic order is undecided, since the lowest states are too close to rank with confidence."]}, "run_times": {"this_property": ["r²SCAN+rVV10 single point with band energies, 6 runs (12 atoms, 120 k-points, spin-polarised): from 55 s (bands at 1 k-point) to 2.6 min (bands at 42 k-points) on 16 vCPUs (Intel Xeon), summing to 12 min.", "BoltzTraP2, band interpolation and Boltzmann transport (12 atoms, 11 bands, 488 irreducible k-points): 5 s on 4 vCPUs (Intel Xeon).", "Together these used 3.2 vCPU-hours."]}}